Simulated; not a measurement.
{"formula": "SmScO3", "space_group": "Pnma", "property": "electronic permittivity and Born charges", "method": {"name": "HSE06 perturbation theory, with the ions held, on the structure from r²SCAN", "program": "our DFT code", "known_error": "In our tests of HSE06 on 19 crystals without moments, the electronic permittivity was typically 2% from the measured one, and at worst 35% too low, but no tested crystal had 4f in the core."}, "notes": ["The indices and the reflectance, at normal incidence, hold well below the gap and above the vibrations, and the polarisability is by Clausius and Mossotti's relation. A single permittivity is a mean over directions, and the single index and the reflectance follow from the mean electronic permittivity. The principal indices are listed lowest first, and the birefringence is their spread.", "Tensors have x along a and y in the plane of a and b, and a Born tensor is that of the atom at its site's listed position, with a row for each direction of the field. An element's sites are numbered in the structure's order.", "The structure's stability wasn't tested in HSE06.", "The remaining notes are on the crystal's structure and ground state.", "Sm is calculated as trivalent, with its 4f electrons held in the core, so their moment and levels are left out. Its PAW file is pslibrary's, regenerated with an added f projector that was set by agreement with VASP.", "Sm's empty 4f level may really lie below the conduction band, and narrow the gap.", "The gap in r²SCAN is usually too narrow, unless a real 4f level lies inside it."], "caution": "Some of these results are doubtful; see the notes after them.", "values": {"electronic_permittivity": 4.19, "refractive_index": 2.05, "principal_refractive_indices": [2.015, 2.057, 2.065], "birefringence": 0.05, "reflectance_below_the_gap": 0.118, "electronic_polarisability_Å3_per_formula_unit": 7.79, "electronic_permittivity_tensor": [[4.23, 0, 0], [0, 4.06, 0], [0, 0, 4.26]], "born_charges_e": [{"site": "Sm", "mean": 3.88, "tensor": [[3.99, 0, 0.09], [0, 3.57, 0], [0.25, 0, 4.08]]}, {"site": "Sc", "mean": 3.88, "tensor": [[3.93, -0.14, 0.12], [-0.12, 3.83, 0.1], [0.13, 0.14, 3.88]]}, {"site": "O1", "mean": -2.6, "tensor": [[-2.19, 0, -0.4], [0, -3.0, 0], [-0.39, 0, -2.63]]}, {"site": "O2", "mean": -2.58, "tensor": [[-2.87, 0.19, 0.38], [0.21, -2.2, 0.01], [0.36, -0.03, -2.67]]}]}, "measured": ["Measured on SmScO3 (Pnma): refractive index 2.07 (film, ellipsometry at 400 nm)."], "structure": {"cell": {"a": 5.774, "b": 7.966, "c": 5.513}, "sites": [["Sm", "4c", 0.0603, 0.25, 0.4825], ["Sc", "4a", 0, 0, 0], ["O", "4c", 0.4542, 0.25, 0.6167], ["O", "8d", 0.1971, 0.5612, 0.6952]], "relaxed_in": "r²SCAN", "starting_structure": "a measured one from the Crystallography Open Database"}, "ground_state": {"method": "r²SCAN", "program": "our DFT code", "energy_above_hull_meV_per_atom": 0, "magnetic_order_without_4f_moments": "none"}, "notes_on_the_results": {"notes": ["The field's k-mesh was a little too coarse. So HSE06's response is corrected by two thirds of the change that r²SCAN shows from that mesh to a converged one, since HSE06's electronic permittivity changed by about that share in our tests. Uncorrected, the mean electronic permittivity is 4.16.", "The remaining notes are on the crystal's structure and ground state.", "Learned potentials relaxed some other structures of this formula and put them higher, and DFT didn't calculate them, so one may still be lower."]}, "run_times": {"this_property": ["Our DFT code, HSE06 single point (20 atoms, 12 k-points): 37 s on 16 vCPUs (AMD EPYC).", "Our DFT code, HSE06 DFPT permittivity and Born charges with their ground state (20 atoms, 12 k-points): 9.1 min on 16 vCPUs (AMD EPYC).", "Our DFT code, r²SCAN DFPT permittivity and Born charges with their ground state, 2 runs (20 atoms): 94 s (12 k-points) and 9.2 min (36 k-points, 144-point k-mesh for the field's response in a reduced basis) on 4 vCPUs.", "Together these used 3.3 vCPU-hours."]}}